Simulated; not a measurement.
{"formula": "Ca3Al3SbSi2O14", "space_group": "P321", "property": "Mössbauer parameters", "of": {"nucleus": "121Sb"}, "method": {"name": "r²SCAN", "program": "dft", "known_error": "In our tests its isomer shifts missed 16 measured ones by 0.5 mm/s on average, and its quadrupole couplings missed 83 measured ones of various elements, three of them Sb's, by 10% in the median."}, "notes": ["The parameters are for atoms at rest. The coupling is eQVzz, for a tabulated quadrupole moment Q of −543 mb (Stone, IAEA, INDC(NDS)-0833, 2021).", "The isomer shift is against InSb, from the density at the nucleus by a straight line that is fitted to measured shifts. In our tests that line put InSb itself at +0.47 mm/s, and not at zero. How well it ranks similar crystals hasn't been tested.", "Spin–orbit coupling is left out, which can move the gradients at and beside Sb. In our tests it moved some heavy elements' by next to nothing, and Bi's in Bi₂Se₃ by over half.", "The remaining notes are on the crystal's structure and ground state.", "The gap in r²SCAN is typically 20 to 30% too narrow, by our tests."], "values": {"sites": {"Sb": {"isomer_shift_mm_per_s": 8.66, "quadrupole_coupling_mm_per_s": 1.68, "Vzz_1e21_V_per_m2": -3.83, "asymmetry": 0, "Vzz_axis": "along c"}}}, "structure": {"cell": {"a": 8.019, "c": 4.92}, "sites": [["Ca", "3e", 0.4254, 0, 0], ["Al", "3f", 0.7441, 0, 0.5], ["Sb", "1a", 0, 0, 0], ["Si", "2d", "1/3", "2/3", 0.4586], ["O", "2d", "1/3", "2/3", 0.7836], ["O", "6g", 0.0928, 0.227, 0.7608], ["O", "6g", 0.1562, 0.6849, 0.323]], "relaxed_in": "r²SCAN", "starting_structure": "a calculated one from the Materials Cloud three-dimensional crystals database, as copied in the data set Massive Atomic Diversity"}, "ground_state": {"method": "r²SCAN", "program": "dft", "energy_above_hull_meV_per_atom": 2, "magnetic_order": "none"}, "notes_on_the_results": {"notes": ["By Löwdin's projections, Sb's valence shell holds 0.93 s and 1.75 p electrons, of which the p orbital along the axis of Vzz holds 0.59 electrons, and the two across it 0.58 each on average. These counts move charge from anions to cations, so they compare only between sites with like neighbours, and to about 0.03 electron. So small an imbalance says little about the gradient. In a few test crystals an s electron was worth about −19 mm/s of shift, and a p electron +1."]}, "run_times": {"this_property": ["r²SCAN single point with electric field gradients (23 atoms, 180 k-points): 28 s on 4 vCPUs (AMD EPYC).", "r²SCAN single point (23 atoms, 180 k-points): 52 s on 4 vCPUs (AMD EPYC).", "Together these used 5.3 vCPU-minutes."]}}